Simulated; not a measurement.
{"formula": "Al11O15N", "space_group": "P1", "property": "surface energy and band edges", "of": {"face": "(1 0 1)", "terminations": ["half a plane of Al, with 5 O (out of 8 O) at 0.64 Å and 5 Al at 1.78 Å beneath it as cut", "3 O (out of 8 O), with half a plane of Al at 0.60 Å and 2 Al at 1.20 Å beneath it as cut"]}, "method": {"name": "r²SCAN on a slab", "program": "dft"}, "notes": ["The cut isn't flat, but goes round some atoms.", "The cut breaks 22.3 Al–O (1.77 to 2.01 Å) bonds per nm², for the two new faces together.", "The slab's two sides differ, so its energy and stress are their means, and any pair of numbers is in the order of the terminations.", "The slab is bare and stoichiometric. A learned potential (PET-OMat) chose its cut.", "The remaining notes are on the crystal's structure and ground state.", "The gap in r²SCAN is typically 20 to 30% too narrow, by our tests."], "caution": "Some of these results are doubtful; see the notes after them.", "structure": {"cell": {"a": 5.58, "b": 5.642, "c": 7.872, "alpha": 89.85, "beta": 88.84, "gamma": 89.77}, "sites": [["Al", "1a", 0, 0, 0], ["Al", "1a", 0.0009, 0.4875, 0.0002], ["Al", "1a", 0.0145, 0.2455, 0.6168], ["Al", "1a", 0.0311, 0.7396, 0.3555], ["Al", "1a", 0.2668, 0.2421, 0.2382], ["Al", "1a", 0.2721, 0.7498, 0.7372], ["Al", "1a", 0.5007, 0.745, 0.1191], ["Al", "1a", 0.5196, 0.236, 0.8568], ["Al", "1a", 0.5343, 0.002, 0.4844], ["Al", "1a", 0.5328, 0.4884, 0.4743], ["Al", "1a", 0.7596, 0.7499, 0.738], ["O", "1a", 0.0163, 0.9745, 0.7453], ["O", "1a", 0.0171, 0.5157, 0.7461], ["O", "1a", 0.035, 0.4869, 0.2278], ["O", "1a", 0.0365, 0.9951, 0.2283], ["O", "1a", 0.242, 0.7405, 0.978], ["O", "1a", 0.2484, 0.2436, 0.9927], ["O", "1a", 0.2812, 0.2465, 0.4818], ["O", "1a", 0.283, 0.7342, 0.4968], ["O", "1a", 0.497, 0.4889, 0.245], ["O", "1a", 0.4975, 0.9958, 0.2508], ["O", "1a", 0.5161, 0.5079, 0.7297], ["O", "1a", 0.7531, 0.2488, 0.4987], ["O", "1a", 0.7619, 0.7383, 0.4896], ["O", "1a", 0.7754, 0.7425, 0.9853], ["O", "1a", 0.7877, 0.2458, 0.972], ["N", "1a", 0.5149, 0.9737, 0.727]], "relaxed_in": "r²SCAN", "starting_structure": "a calculated one from the Materials Project", "slab": {"atoms": 135, "thickness_A": 23.0, "surface_cell": {"a": 5.64, "b": 9.56, "gamma": 90.0}}}, "values": {"mean_surface_energy_J_per_m2": null, "ionisation_energy_eV": null, "electron_affinity_eV": null}, "ground_state": {"method": "r²SCAN", "program": "dft", "energy_above_hull_meV_per_atom": 53, "magnetic_order": "none"}, "notes_on_the_results": {"notes": ["As cut, the slab has an electric field inside, from a polar cut or from charge that passes between its sides, and it wasn't relaxed. Another termination of this face needn't have one. Such a field tilts a slab's levels, and makes its energy depend on its thickness. So its figures are unreliable, and none is given as a value."], "on_the_method": {"known_error": "None applies, since it gives no value."}}, "run_times": {"this_property": ["The learned potential PET-OMat, first guess at the structure, which DFT may not use (27 atoms): 16 s on 4 vCPUs (AMD EPYC).", "The learned potential PET-OMat, screening and relaxations of candidate slabs, 6 runs (at most 128 atoms): from 1.8 min (1 face) to 9.5 min (16 faces) on 16 vCPUs (AMD EPYC), summing to 22 min.", "r²SCAN single point, 28 runs: from 10 s (27 atoms, 4×4×4 k-mesh) to 5.4 min (135 atoms, 60 k-points, cell with vacuum) on 16 vCPUs, summing to 44 min.", "r²SCAN single point (27 atoms, 900 k-points): 1.8 min on 16 vCPUs (AMD EPYC).", "r²SCAN single point (81 atoms, 16 k-points, cell with vacuum): 4 s on one H100 GPU.", "r²SCAN single point (27 atoms, 144 k-points): 31 s on 4 vCPUs (AMD EPYC 9R45).", "r²SCAN relaxation in a fixed cell, 4 runs (cell with vacuum): from 29 s (81 atoms, 6 k-points, 6 steps) to 2.7 min (135 atoms, 25 k-points, 3 steps) on 16 vCPUs (AMD EPYC), summing to 5.7 min.", "r²SCAN single point with band energies (135 atoms, 12 k-points, bands at 22 k-points, cell with vacuum): 2.0 min on 16 vCPUs (AMD EPYC).", "r²SCAN single point with band energies, 2 runs (27 atoms, bands at 1 k-point): 14 s (24 k-points) and 22 s (36 k-points) on 4 vCPUs (AMD EPYC).", "HSE06 single point with band energies (27 atoms, 24 k-points, bands at 1 k-point): 14 s on 16 vCPUs (AMD EPYC).", "HSE06 single point, 2 runs (81 atoms, cell with vacuum): 79 s (6 k-points) and 1.9 min (9 k-points) on 16 vCPUs (AMD EPYC).", "r²SCAN relaxation in a fixed cell (81 atoms, 9 k-points, cell with vacuum, 12 steps): 7 s on one H100 GPU.", "Together these used 21 vCPU-hours and 11 s of an H100.", "These runs were for 6 cuts of its faces together."]}}